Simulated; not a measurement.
{"series": "Pt on Si's site in different crystals, at a charge of +2, as a scatterer of heat", "what_changes": "the host, in order of its own conductivity", "about": "These values are gathered from the members' own records, and the series may have further members that aren't given here. A pair of members is compared in the methods that have both. The methods disagree on it if two put it in opposite orders, each by more than any stated margin, and it's otherwise too close to tell if one is within that margin. Signs are counted likewise. A percentage is null where the mean size is within the margin. Agreement between methods doesn't show that they're right.", "quantities": [{"quantity": "the thermal resistivity that 1e20 defects per cm³ add at 300 K, in m K/kW", "methods_and_checks": ["Each value is from VASP's force constants in that method, our T-matrix for one defect, and phono3py's Boltzmann equation, with our own sum over the three lowest branches. HSE06 and PBEsol take part of their force constants from r²SCAN, so the three aren't independent. Scattering by free carriers is left out, and for dopants that give them the measured added resistivity is typically four times r²SCAN's. For other impurities r²SCAN's is typically off by a factor of 1.6, either way. Both missed our pass mark of 1.5. Defects nearly always lower the conductivity, so the tally of signs says little here."], "members": [{"member": "4H-SiC", "note": "It's at 2b (0.3333, 0.6667, 0.25).", "r²SCAN": 5.48, "HSE06": 5.4, "PBEsol": 5.81}, {"member": "3C-SiC", "r²SCAN": 4.56, "HSE06": 4.5, "PBEsol": 4.84}], "agreement": {"all methods": {"on_each_member's_sign": {"agree": 2, "disagree": 0}, "on_each_pair's_order": {"agree": 1, "disagree": 0}}, "HSE06 against r²SCAN": {"on_each_member's_sign": {"agree": 2, "disagree": 0}, "on_each_pair's_order": {"agree": 1, "disagree": 0}, "mean_difference": -0.07, "mean_absolute_difference_as_percent_of_the_mean_size": 1.4, "mean_absolute_difference_in_changes_between_members_as_percent_of_their_mean_size": 2.2}, "PBEsol against r²SCAN": {"on_each_member's_sign": {"agree": 2, "disagree": 0}, "on_each_pair's_order": {"agree": 1, "disagree": 0}, "mean_difference": 0.305, "mean_absolute_difference_as_percent_of_the_mean_size": 6.1, "mean_absolute_difference_in_changes_between_members_as_percent_of_their_mean_size": 5.4}}}, {"quantity": "the fall in the conductivity, as a mean over directions, at 300 K with 1e20 defects per cm³, in per cent", "methods_and_checks": ["Each value is from VASP's force constants in that method, our T-matrix for one defect, and phono3py's Boltzmann equation, with our own sum over the three lowest branches. HSE06 and PBEsol take part of their force constants from r²SCAN, so the three aren't independent. Scattering by free carriers is left out, and for dopants that give them the measured added resistivity is typically four times r²SCAN's. For other impurities r²SCAN's is typically off by a factor of 1.6, either way. Both missed our pass mark of 1.5. Defects nearly always lower the conductivity, so the tally of signs says little here."], "members": [{"member": "4H-SiC", "note": "It's at 2b (0.3333, 0.6667, 0.25).", "r²SCAN": 69.3, "HSE06": 71.0, "PBEsol": 70.7}, {"member": "3C-SiC", "r²SCAN": 68.5, "HSE06": 70.0, "PBEsol": 69.1}], "agreement": {"margin": 1.0, "all methods": {"on_each_member's_sign": {"agree": 2, "disagree": 0}, "on_each_pair's_order": {"agree": 0, "disagree": 0, "too_close_to_tell": 1}}, "HSE06 against r²SCAN": {"on_each_member's_sign": {"agree": 2, "disagree": 0}, "on_each_pair's_order": {"agree": 0, "disagree": 0, "too_close_to_tell": 1}, "mean_difference": 1.6, "mean_absolute_difference_as_percent_of_the_mean_size": 2.3, "mean_absolute_difference_in_changes_between_members_as_percent_of_their_mean_size": null}, "PBEsol against r²SCAN": {"on_each_member's_sign": {"agree": 2, "disagree": 0}, "on_each_pair's_order": {"agree": 0, "disagree": 0, "too_close_to_tell": 1}, "mean_difference": 1.0, "mean_absolute_difference_as_percent_of_the_mean_size": 1.5, "mean_absolute_difference_in_changes_between_members_as_percent_of_their_mean_size": null}}}, {"quantity": "the guest's mean stiffness against being moved alone, as a change in per cent from that of the atom that it replaces", "methods_and_checks": ["Each value is from VASP's force constants in that method, our T-matrix for one defect, and phono3py's Boltzmann equation, with our own sum over the three lowest branches. HSE06 and PBEsol take part of their force constants from r²SCAN, so the three aren't independent. Scattering by free carriers is left out, and for dopants that give them the measured added resistivity is typically four times r²SCAN's. For other impurities r²SCAN's is typically off by a factor of 1.6, either way. Both missed our pass mark of 1.5."], "members": [{"member": "4H-SiC", "note": "It's at 2b (0.3333, 0.6667, 0.25).", "r²SCAN": -26.0, "HSE06": -24.0, "PBEsol": -22.0}, {"member": "3C-SiC", "r²SCAN": -25.0, "HSE06": -23.0, "PBEsol": -22.0}], "agreement": {"margin": 2.0, "all methods": {"on_each_member's_sign": {"agree": 2, "disagree": 0}, "on_each_pair's_order": {"agree": 0, "disagree": 0, "too_close_to_tell": 1}}, "HSE06 against r²SCAN": {"on_each_member's_sign": {"agree": 2, "disagree": 0}, "on_each_pair's_order": {"agree": 0, "disagree": 0, "too_close_to_tell": 1}, "mean_difference": 2.0, "mean_absolute_difference_as_percent_of_the_mean_size": 7.8, "mean_absolute_difference_in_changes_between_members_as_percent_of_their_mean_size": null}, "PBEsol against r²SCAN": {"on_each_member's_sign": {"agree": 2, "disagree": 0}, "on_each_pair's_order": {"agree": 0, "disagree": 0, "too_close_to_tell": 1}, "mean_difference": 3.5, "mean_absolute_difference_as_percent_of_the_mean_size": 13.7, "mean_absolute_difference_in_changes_between_members_as_percent_of_their_mean_size": null}}}]}